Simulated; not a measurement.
{"formula": "ThAsS", "space_group": "P4/nmm", "property": "electric field gradients and quadrupole couplings", "method": {"name": "r²SCAN", "program": "dft", "known_error": "In our tests on 74 crystals, 83 quadrupole couplings of various elements lay typically 10% from the measured ones, and within 25% four times in five, though small ones can be far off."}, "notes": ["The gradients are for atoms at rest. Vzz is the tensor's principal value of largest size. A coupling is the size of eQVzz/h, for the isotope's tabulated quadrupole moment Q (Stone, IAEA, INDC(NDS)-0833, 2021).", "Spin–orbit coupling is left out, which can move the gradients at and beside Th. In our tests it moved some heavy elements' by next to nothing, and Bi's in Bi₂Se₃ by over half.", "We haven't compared a gradient at Th with measurement, so the known error doesn't cover it."], "caution": "Some of these results are doubtful; see the notes after them.", "values": {"sites": {"Th": {"Vzz_1e21_V_per_m2": -7.58, "asymmetry": 0.0, "isotope": "229Th", "quadrupole_coupling_size_MHz": 570, "highest_NQR_line_MHz": 171}, "As": {"Vzz_1e21_V_per_m2": -20.9, "asymmetry": 0.0, "Vzz_axis": "along c", "isotope": "75As", "quadrupole_coupling_size_MHz": 157, "highest_NQR_line_MHz": 78.5}, "S": {"Vzz_1e21_V_per_m2": -2.49, "asymmetry": 0.0, "isotope": "33S", "quadrupole_coupling_size_MHz": 4.18, "highest_NQR_line_MHz": 2.09}}}, "structure": {"origin_choice": 2, "cell": {"a": 4.027, "c": 8.35}, "sites": [["Th", "2c", 0.25, 0.25, 0.2787], ["As", "2a", 0.75, 0.25, 0], ["S", "2c", 0.25, 0.25, 0.6321]], "relaxed_in": "r²SCAN", "starting_structure": "a calculated one from the Materials Project"}, "ground_state": {"method": "r²SCAN", "program": "dft", "energy_above_hull_meV_per_atom": 29, "magnetic_order": "none"}, "notes_on_the_results": {"notes": ["By Löwdin's projections, As's p orbital along the axis of Vzz holds 1.33 electrons, and the two across it 1.06 each on average. These counts move charge from anions to cations, so they compare only between sites with like neighbours, and to about 0.03 electron. In our tests such counts followed large changes of a gradient, but not always those of about 10%.", "At Th and S, a coarser mesh of k-points may change the gradient by up to a quarter, or by 0.04 × 10²¹ V/m² where it is small."]}, "run_times": {"this_property": ["r²SCAN single point with electric field gradients (6 atoms, 2,800 k-points): 11 s on 16 vCPUs (AMD EPYC).", "r²SCAN single point with electric field gradients (6 atoms, 1,352 k-points): 19 s on 4 vCPUs (AMD EPYC).", "r²SCAN single point (6 atoms, 648 k-points): 14 s on 4 vCPUs (AMD EPYC).", "Together these used 5.1 vCPU-minutes."]}}